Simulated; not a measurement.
{"material": "A free film of polar orthorhombic (Pca2₁) Hf0.5Zr0.5O2 with (101) faces, 8 layers of cations thick, at +3% biaxial strain, with 1 × (OH⁻ added on the polarisation's positive face and H⁺ added on its negative one) in the cell", "series": ["A free film of polar orthorhombic (Pca2₁) Hf0.5Zr0.5O2 with (101) faces, 8 layers of cations thick, with 1 × (OH⁻ added on the polarisation's positive face and H⁺ added on its negative one) in the cell. What changes is the strain.", "A free film of polar orthorhombic (Pca2₁) Hf0.5Zr0.5O2 with (101) faces, 8 layers of cations thick, at +3% biaxial strain. What changes is what cancels the polarisation's bound charge.", "A free film of a compound in the phase polar orthorhombic (Pca2₁) with (101) faces, 8 layers of cations thick, at +3% biaxial strain, with 1 × (OH⁻ added on the polarisation's positive face and H⁺ added on its negative one) in the cell. What changes is the compound."], "method": "Plane-wave PAW DFT in VASP 6.6.1, with static nuclei and a 600 eV cutoff, on a neutral periodic film of Zr8Hf8O33H2 with 14 Å of vacuum and a dipole correction. It was cut from the crystal's r²SCAN+rVV10 structure (indexed on a cell of 5.248, 5.039 and 5.061 Å at 90.0°, 90.2° and 90.0°), with a face of 5.190 × 7.523 Å at 90.0°. Hf and Zr fill alternate planes, which cross the film. Energies are on a 2×1 k-mesh that is shifted off Γ. Levels are on a 2×2 one with Γ, which can miss a band's edge, and so are HSE06's energies, as differences from r²SCAN+rVV10's. One-shot HSE06 is HSE06's energy and levels on r²SCAN+rVV10's orbitals, without self-consistency. There is no vibrational energy, substrate or electrode. The learned potential PET-MAD, with an electrostatic term of ours, relaxed 792 arrangements of a face on 1 cut of the crystal, with the inside held, and then 39 whole films. It also relaxed 2 starts made from the forms that like films take at another thickness or strain, in a smaller cell or in a like compound, or from its own with Hf and Zr exchanged. With steps from PET-MAD, r²SCAN+rVV10 relaxed 3 structures, and this is the lowest that keeps the phase. The others ended +0.11 and +0.15 eV from it. No larger cell was searched, and no other phase unless this film or a like one fell into it. Every atom was free, with no symmetry. The other functionals' values are single points on that structure and on its crystal's. By our own marks, a film keeps its phase if at most a twentieth of its middle layers' bonds break, as few are new, and as vectors they lie within 0.35 Å of the crystal's on average. A bond that moves by over 1.2 Å counts as broken.", "known_errors": ["We have no measured energy for this sort of ending.", "The crystals' ionisation energies in HSE06, one-shot or self-consistent, against 9 from photoemission on oxides and GaN: 7% off on average (our mark is 10%), and 3 are too large in size; the changes between them are 71% off (mark 50%), and 24 of 27 go the right way. This missed our marks.", "A search with twice the effort, from another seed, found a lower form, by over 0.02 J/m², in 3 of 34 films with an ending or moved ions that keep their phase. The largest gain was 0.09 J/m², or 8% of their mean surface energy.", "The records give the forms so found, but a film with no such start may have missed as much.", "With hydrogen on the faces, the levels depend on which of several nearly tied arrangements is lowest. In 33 of our first 94 watered films with several forms, those within 0.1 eV of each other differed by over 0.5 eV in the vacuum's step, and by up to 1.9 eV, or 30% of an ionisation energy.", "In PBEsol, Quantum ESPRESSO's energies for each area differ from VASP's by 1.1% on average, in 82 of our bare films.", "On average over the 306 of our bare Hf0.5Zr0.5O2 films that had both, one-shot HSE06 differs from self-consistent HSE06 by 0.2% in the energy for each area, +0.05 eV (+0.6%) in the ionisation energy and +0.13 eV (+2.4%) in the gap."], "doubts": ["Some of these results are doubtful; see the notes after them."], "thickness_at_the_crystal's_density_nm": 1.42, "r²SCAN+rVV10_phase": "Of the 81 bonds that its middle has as cut, it has broken 0, and it has made 1 new. As vectors they lie 0.12 Å from the crystal's. The coordination there is 6.6. So it keeps its phase.", "energies": {"about": "The film's energy over that of its crystal under the same strain and the gases, for the area of its two faces, so it's their mean. The cell takes up 1 H2O, as free molecules at 0 K.", "excess_energy_J_per_m2": {"r²SCAN+rVV10": 1.447, "r²SCAN": 1.238, "PBEsol": 1.15, "LDA": 1.299, "one-shot HSE06": 1.142, "HSE06": 1.137, "spread_as_percent_of_the_main_value": 21}, "the_compound's_usual_phase": "monoclinic (P2₁/c)", "the_film's_energy_over_that_phase's_crystal_and_the_gases_meV_per_cation": {"r²SCAN+rVV10": 543.3, "r²SCAN": 483.6, "PBEsol": 470.2, "LDA": 536.0, "one-shot HSE06": 475.1, "HSE06": 473.9}, "its_own_crystal's_part_of_that_meV_per_cation": {"r²SCAN+rVV10": 102.6, "r²SCAN": 106.5, "PBEsol": 119.9, "LDA": 140.4, "one-shot HSE06": 127.4, "HSE06": 127.5}, "energy_of_the_change_from_the_bare_film_eV": {"for": "each pair of charges", "r²SCAN+rVV10": -2.63, "r²SCAN": -2.513, "PBEsol": -2.251, "LDA": -2.389, "one-shot HSE06": -2.188, "HSE06": -2.18, "methods_agree_on_the_sign": "yes"}}, "r²SCAN+rVV10_stress": {"about": "The film's stress beyond its crystal's, as the mean of its two faces. It's positive where a face would shrink, and x is along the cell's first axis.", "excess_stress_N_per_m": {"xx": -1.96, "yy": 2.87, "xy": -0.58}, "the_crystal's_own_GPa": {"xx": 11.35, "yy": 6.68, "xy": 0.04}}, "r²SCAN+rVV10_polarisation": {"the_crystal's_bound_charge_by_formal_charges": "0.70 e on each face of the cell (29 μC/cm²), positive on the bottom", "opposite_charge_of_the_moved_ions_e": 1, "cations'_mean_shift_against_the_anions_along_x_y_and_the_normal_A": {"in_the_crystal": [0.0, -0.18, -0.155], "in_the_film's_middle": [-0.001, -0.187, -0.197]}, "about_that_shift": "The film's is the crystal's, plus the mean change in each middle cation's offset from the centre of the 8 anions that are its nearest in the unstrained crystal.", "that_shift_in_the_middle_along_the_crystal's_as_percent_of_it": 114}, "levels_eV": {"the_top's_vacuum_over_the_bottom's": {"r²SCAN+rVV10": -1.65, "r²SCAN": -1.66, "PBEsol": -1.46, "LDA": -1.42, "HSE06": -1.88}, "about_the_edges": "Against the vacuum beside each face. The film's own edges are its last filled and first empty levels, wherever in the film they lie. The crystal's edges are those of the bulk, placed by the mean potential at the middle layers' cations, so they leave out surface states and confinement.", "the_film's_own_edges": {"r²SCAN+rVV10": {"top": {"ionisation_energy": 5.35, "electron_affinity": 1.7}, "bottom": {"ionisation_energy": 7.01, "electron_affinity": 3.37}, "gap": 3.64}, "one-shot HSE06": {"top": {"ionisation_energy": 6.1, "electron_affinity": 1.34}, "bottom": {"ionisation_energy": 7.76, "electron_affinity": 3.0}, "gap": 4.76}, "HSE06": {"top": {"ionisation_energy": 5.89, "electron_affinity": 1.4}, "bottom": {"ionisation_energy": 7.77, "electron_affinity": 3.28}, "gap": 4.49}}, "the_crystal's_edges": {"r²SCAN+rVV10": {"top": {"ionisation_energy": 5.82, "electron_affinity": 1.38}, "bottom": {"ionisation_energy": 7.48, "electron_affinity": 3.05}, "gap": 4.44}, "one-shot HSE06": {"top": {"ionisation_energy": 6.56, "electron_affinity": 0.89}, "bottom": {"ionisation_energy": 8.22, "electron_affinity": 2.56}, "gap": 5.66}, "HSE06": {"top": {"ionisation_energy": 6.43, "electron_affinity": 0.86}, "bottom": {"ionisation_energy": 8.31, "electron_affinity": 2.74}, "gap": 5.57}}, "change_in_the_crystal's_ionisation_energy_from_the_bare_film_as_the_faces'_mean": {"r²SCAN+rVV10": 0.24, "one-shot HSE06": 0.24, "HSE06": 0.28, "methods_agree_on_the_sign": "yes"}}, "r²SCAN+rVV10_structure": {"about": "Coordinations are Hoppe's effective ones, with their weighted bond lengths. An anion's charge is Bader's, with its hydrogens'. A face's anions are those down to 1.2 Å under its outer layer of cations.", "space_group_within_0.05_A": "P1", "its_cut_leaves_two_like_faces": false, "the_crystal": {"coordination": 6.5, "bond_A": 2.148, "bader_charge_e": 2.68, "anions": ["4 O on 3 cations at 2.12 Å, -1.33 e", "4 O on 4 cations at 2.22 Å, -1.35 e"]}, "layers_of_cations_from_the_top": {"coordination": [4.7, 6.4, 6.5, 6.6, 6.6, 6.7, 6.1, 5.6], "bond_A": [2.069, 2.153, 2.149, 2.155, 2.152, 2.152, 2.127, 2.097], "bader_charge_e": [2.59, 2.67, 2.67, 2.68, 2.67, 2.67, 2.64, 2.63]}, "spacings_between_them_A": [1.555, 1.881, 1.73, 1.811, 1.713, 1.964, 1.329], "their_changes_from_the_crystal's_percent": [-12.3, 6.1, -2.5, 2.1, -3.4, 10.8, -25.1], "each_face's_anions_and_any_foreign_ones_inside": {"top": ["1 O on 2 cations at 1.98 Å, -1.24 e", "3 O on 3 cations at 2.18 Å, -1.32 e", "1 OH on 2 cations at 2.26 Å, -0.72 e"], "bottom": ["1 O on 2 cations at 1.98 Å, -1.23 e", "3 O on 3 cations at 2.13 Å, -1.31 e", "1 OH on 1 cation at 1.94 Å, -0.63 e"]}, "cell_A": [[5.19, 0.0, 0.0], [0.0, 7.523, 0.0], [0.0, 0.0, 29.7]], "fractional_positions": {"H": "0.0794 0.9865 0.7636; 0.0860 0.1566 0.2364", "O": "0.8941 0.9846 0.7596; 0.5695 0.4713 0.7332; 0.0581 0.6066 0.7268; 0.4678 0.0096 0.7253; 0.0534 0.2368 0.6957; 0.4608 0.7317 0.6721; 0.9252 0.8577 0.6678; 0.5175 0.2590 0.6651; 0.9429 0.5006 0.6352; 0.5332 0.9877 0.6125; 0.0661 0.1141 0.6075; 0.4743 0.5185 0.6070; 0.0615 0.7598 0.5749; 0.4694 0.2479 0.5529; 0.5306 0.7758 0.5474; 0.9352 0.3734 0.5473; 0.9385 0.0183 0.5145; 0.5354 0.5060 0.4940; 0.4651 0.0330 0.4882; 0.0648 0.6296 0.4876; 0.0652 0.2783 0.4552; 0.4620 0.7682 0.4339; 0.5401 0.2854 0.4285; 0.9299 0.8877 0.4276; 0.9979 0.5370 0.3871; 0.4992 0.5402 0.3741; 0.5249 0.0252 0.3728; 0.0440 0.1352 0.3672; 0.0089 0.8055 0.3296; 0.4173 0.2877 0.3162; 0.4752 0.7826 0.3128; 0.9078 0.4213 0.3068; 0.1158 0.0577 0.2559", "Hf": "0.7102 0.2241 0.7241; 0.2597 0.4865 0.6771; 0.7272 0.7372 0.6113; 0.2703 0.9973 0.5524; 0.7282 0.2524 0.4918; 0.2838 0.5074 0.4354; 0.7095 0.7783 0.3708; 0.2592 0.0189 0.3153", "Zr": "0.7458 0.7489 0.7229; 0.2649 0.0076 0.6651; 0.7456 0.2757 0.6043; 0.2595 0.5314 0.5467; 0.7421 0.7907 0.4853; 0.2506 0.0492 0.4263; 0.7238 0.3024 0.3586; 0.2121 0.5561 0.3247"}}, "notes_on_the_results": {"doubts": ["By formal charges, the crystal's polarisation and any moved ions leave over 11 μC/cm² on each face. So its energy and stress include those of the field and the changed polarisation throughout it, and aren't its faces' own.", "The bare film that its change counts from is only metastable, 0.12 J/m² over one that has left the phase, in r²SCAN+rVV10."]}, "run_times": ["a crystal's r²SCAN+rVV10 relaxation in VASP, with steps from PET-MAD, 6 runs (12 to 24 atoms): 246 to 776 s each on 16 vCPUs (AMD EPYC, Intel Xeon).", "a search of the faces with the learned potential PET-MAD, 5 runs (48 to 51 atoms): 258 to 570 s each on 16 vCPUs (AMD EPYC, Intel Xeon).", "a film's r²SCAN+rVV10 relaxation in VASP, with steps from PET-MAD, 10 runs (48 to 51 atoms): 491 to 1,834 s each on 16 vCPUs (AMD EPYC, Intel Xeon).", "relaxations with the learned potential PET-MAD, 6 runs (48 to 51 atoms): 24 to 139 s each on 8 vCPUs (AMD EPYC, Intel Xeon).", "a film's single points in VASP, in r²SCAN+rVV10, r²SCAN, PBEsol and the LDA, with Bader's charges by critic2, 2 runs (48 to 51 atoms): 622 to 821 s each on 16 vCPUs (AMD EPYC).", "a film's one-shot HSE06 single point in VASP, after one in r²SCAN+rVV10, 2 runs (48 to 51 atoms): 822 to 900 s each on 16 vCPUs (AMD EPYC, Intel Xeon).", "a film's HSE06 single point in VASP, after one in r²SCAN+rVV10, 2 runs (48 to 51 atoms): 4,556 to 6,627 s each on 32 vCPUs (AMD EPYC).", "a crystal's single points in VASP, in r²SCAN+rVV10, r²SCAN, PBEsol and the LDA, with Bader's charges by critic2, 2 runs (12 atoms): 143 to 230 s each on 8 vCPUs (AMD EPYC, Intel Xeon).", "a crystal's one-shot HSE06 single point in VASP, after one in r²SCAN+rVV10, 4 runs (12 atoms): 161 to 288 s each on 8 vCPUs (AMD EPYC, Intel Xeon).", "a crystal's HSE06 single point in VASP, after one in r²SCAN+rVV10, 4 runs (12 atoms): 929 to 1,387 s each on 32 vCPUs (AMD EPYC).", "a crystal's single points in VASP, in r²SCAN+rVV10, r²SCAN, PBEsol and the LDA, with Bader's charges by critic2, 2 runs (12 atoms): 169 to 322 s each on 16 vCPUs (AMD EPYC).", "a molecule's r²SCAN+rVV10 relaxation in VASP, and its single points in the other functionals (3 atoms): 457 s on 16 vCPUs (AMD EPYC)."]}